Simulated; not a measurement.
{"material": "amorphous SiO₂/largely crystalline HfO₂ with an oxide layer of 75% Ta and 25% Sn", "family": "dipole layers between amorphous silica and largely crystalline hafnia", "design": {"dopant": "Ta", "codopant": "Sn", "share": 25}, "added_cations_1e14_per_cm2": {"Sn": 1.81, "Ta": 5.44}, "method": "Learned potentials made this structure. NEP89 quenched the two films, and PET-MAD relaxed them, and then, with every mass set to 25 u, melted the middle of the stack at 5000 K, held it at 3200 K for 4.5 ps, cooled it to 1400 K in 9 ps and then to 100 K, and relaxed it. r²SCAN at 500 eV (PAW, Γ point, dipole correction) then relaxed it for up to 12 steps, towards 0.12 eV/Å. Atoms tagged 0 stayed where the potentials put them, and those tagged 2 moved as one body. The undoped stacks' and crystalline oxides' values were calculated beforehand in the DFT code, with the same PAW files. A threshold shift is the vacuum step of a blank, which is the same stack with a layer of HfO₂, less this stack's.", "check_against_measurements": "This method missed its check: for six elements, differences between mean shifts were 0.32 V off, where 0.25 was allowed and predicting no change gives 0.44. That supports a large change's direction, and not its size. The other quantities are unchecked. No measured shift was compared for Sn.", "limits": "There is no silicon channel, gate metal or fixed charge, and the layer was put at the interface by hand. The potentials have no explicit long-range electrostatics. PET-MAD's energies favour large dipoles more than r²SCAN's do, so it probably exaggerates differences between layers. The slab's free faces can set its gap. The melt's height is fixed by an assumed volume for each oxide, which the added thickness mostly repeats.", "note": "This is one small glass. Its step scatters from glass to glass by 0.6 to 1.2 V, depending on the layer, so only the mean of many is a prediction. A state's shares are as the DFT code divides it among the atoms, and another division would give other shares.", "zero_of_the_shifts": "The blank only adds HfO₂ to HfO₂, which should shift nothing, yet its vacuum step lies 0.26 ± 0.05 V from that of the stack with no layer, for an unknown cause. So the zero of these shifts is unsure by about that much, and those from the blank were mostly more negative than the measured ones. This layer's mean shift is negative from the blank and positive from the stack with no layer, so the calculation doesn't show which way it moves a threshold.", "threshold_shift_of_all_cells_V": {"mean": -0.155, "standard_error": 0.073, "cells": 118, "mean_from_the_stack_with_no_layer": 0.145}, "r2SCAN": {"vacuum_step_hafnia_less_silica_eV": -1.416, "slab_gap_eV": 3.438, "highest_filled_state_shares": {"O": 0.95, "Si": 0.0, "Hf": 0.05, "Ta": 0.0, "Sn": 0.0}, "lowest_empty_state_shares": {"O": 0.53, "Si": 0.02, "Hf": 0.05, "Ta": 0.11, "Sn": 0.29}, "threshold_shift_V": -0.49, "largest_force_left_eV_per_angstrom": 0.115, "dopants": {"Sn": {"effective_coordination_number": 4.32, "oxygen_bond_angstrom": 1.98, "share_of_its_oxygens_on_Si": 0.33, "share_of_its_oxygens_on_Hf": 0.44}, "Ta": {"effective_coordination_number": 5.2, "oxygen_bond_angstrom": 1.955, "share_of_its_oxygens_on_Si": 0.25, "share_of_its_oxygens_on_Hf": 0.61}}, "Si_O_Si_bridges": 41, "oxygens_on_one_Si": 14, "O_O_bonds": 0}, "structure_from_the_learned_potentials": {"cell_angstrom": [10.5, 10.5, 30.0], "elements": "O O O O O Si O Si O O O O Si O Si O Si O Si O O O O Si O Si Si Si O Si O O O Si O Si Si O Si Si O O Si O O Si O Si O O O O O O O Si Si O O O O Si O O O O O O Si O O Si O Hf O O O O Hf Hf O O Hf O O Hf O O Hf O Hf O O O O O Hf O Hf O O O O O O O Hf O O O Hf Hf Hf O O Hf O Hf Hf O O O Hf Hf Hf O O O O O O Hf Hf Hf O O Hf O O O O O O Hf Ta O O O O O O Ta O O Ta Sn O O O O O O O Sn Ta O O O O Ta Ta", "tags": "000101110101011001100000000101101110000000101101110011000101111110111101122221211211221121212222121122221221211221121212221111222112111211111212111111111111111111111111111", "positions_angstrom": [[1.98, 3.914, 8.061], [7.871, 2.614, 8.178], [5.545, 5.747, 6.683], [1.802, 7.322, 11.423], [4.013, 0.08, 6.102], [0.497, 5.264, 13.638], [0.091, 3.843, 14.317], [0.017, 0.791, 11.281], [9.98, 6.447, 5.301], [7.357, 6.619, 19.176], [4.756, 4.007, 8.45], [5.737, 2.963, 11.808], [0.583, 4.335, 8.79], [5.744, 8.849, 10.65], [1.898, 8.905, 11.835], [0.914, 9.46, 9.04], [7.845, 2.907, 6.564], [1.678, 4.967, 12.568], [2.044, 0.014, 9.604], [8.814, 4.104, 6.042], [8.344, 1.584, 5.728], [6.611, 7.559, 8.36], [1.002, 4.284, 5.647], [5.262, 9.753, 6.719], [1.362, 9.98, 6.526], [8.335, 0.04, 6.25], [10.143, 5.045, 6.141], [0.163, 2.259, 13.99], [5.351, 8.254, 6.095], [8.133, 6.217, 12.938], [10.323, 1.874, 12.466], [2.798, 0.661, 8.354], [7.261, 4.893, 12.627], [5.618, 2.234, 13.248], [0.774, 9.454, 15.386], [9.176, 7.733, 5.939], [5.084, 4.227, 6.881], [10.095, 8.07, 7.236], [2.203, 3.553, 6.473], [0.196, 9.522, 7.591], [6.27, 3.27, 6.313], [4.989, 9.603, 8.306], [8.088, 2.776, 17.686], [9.394, 0.018, 7.506], [9.187, 1.039, 10.307], [4.609, 5.289, 9.577], [2.123, 1.965, 6.168], [1.951, 5.711, 11.152], [7.068, 2.038, 13.894], [3.354, 5.108, 10.591], [6.756, 10.362, 6.59], [8.835, 9.25, 5.322], [5.53, 8.403, 13.661], [4.408, 6.908, 9.203], [10.26, 2.956, 8.963], [2.582, 0.539, 6.755], [6.294, 7.138, 6.812], [2.846, 9.614, 10.684], [7.734, 7.048, 6.131], [7.962, 7.337, 11.786], [8.083, 3.423, 10.585], [6.796, 4.087, 11.306], [4.402, 3.442, 17.371], [5.964, 10.458, 15.566], [1.32, 1.217, 10.407], [10.331, 5.324, 7.744], [6.018, 5.143, 10.362], [0.812, 5.192, 10.126], [8.817, 2.453, 9.508], [7.687, 1.886, 16.437], [3.7, 4.014, 6.064], [5.396, 8.255, 9.199], [8.415, 4.306, 17.463], [1.808, 7.273, 23.172], [5.305, 0.59, 24.699], [0.057, 0.903, 22.873], [5.304, 3.397, 24.637], [0.198, 7.087, 19.436], [8.808, 2.023, 23.167], [1.986, 0.754, 19.061], [0.773, 10.393, 17.66], [1.805, 0.59, 24.694], [3.182, 5.127, 20.89], [8.433, 9.957, 20.793], [5.309, 8.65, 24.645], [5.308, 7.274, 23.176], [9.423, 7.001, 16.856], [2.674, 9.077, 13.254], [3.558, 9.938, 24.271], [1.514, 9.461, 19.966], [0.059, 9.94, 24.269], [9.294, 9.068, 18.634], [3.557, 0.904, 22.879], [8.808, 5.838, 24.697], [5.303, 5.836, 24.699], [7.061, 8.682, 22.694], [4.214, 9.889, 14.255], [0.057, 6.156, 22.877], [7.622, 1.109, 20.037], [3.86, 8.642, 18.533], [1.806, 5.836, 24.692], [3.557, 6.157, 22.877], [1.804, 3.397, 24.632], [7.057, 6.158, 22.884], [2.318, 7.001, 21.054], [3.551, 3.426, 22.682], [0.055, 4.686, 24.261], [6.453, 9.925, 19.025], [0.057, 8.677, 22.691], [8.734, 4.718, 20.293], [10.356, 3.393, 20.466], [3.553, 4.687, 24.263], [5.306, 2.022, 23.17], [8.791, 2.191, 21.167], [3.009, 5.692, 18.916], [7.058, 9.94, 24.275], [5.679, 1.721, 20.805], [1.806, 2.022, 23.163], [7.057, 8.397, 20.283], [1.81, 8.648, 24.64], [8.806, 3.398, 24.636], [0.052, 3.428, 22.678], [2.18, 4.016, 17.949], [5.095, 9.664, 17.468], [9.238, 5.842, 18.479], [0.948, 6.475, 14.592], [7.055, 3.431, 22.684], [7.057, 0.908, 22.885], [8.809, 8.649, 24.649], [3.093, 3.152, 19.614], [4.757, 3.173, 14.329], [7.055, 4.688, 24.268], [6.918, 5.399, 20.781], [2.259, 7.612, 19.129], [8.678, 7.414, 21.123], [8.812, 0.591, 24.696], [10.145, 8.766, 20.458], [1.049, 1.734, 20.437], [5.659, 7.128, 21.053], [6.326, 8.091, 16.806], [1.513, 7.664, 17.182], [3.566, 8.68, 22.689], [4.213, 6.085, 14.676], [8.808, 7.276, 23.177], [10.035, 8.763, 16.903], [8.656, 9.633, 15.988], [3.295, 0.164, 15.97], [5.259, 4.387, 20.321], [6.067, 5.354, 16.123], [4.826, 0.836, 13.074], [1.778, 2.09, 17.366], [4.534, 4.383, 15.721], [9.041, 1.956, 18.729], [4.087, 0.904, 18.65], [4.882, 2.572, 19.293], [2.506, 7.022, 15.585], [6.691, 2.588, 18.615], [9.794, 1.338, 15.007], [9.675, 5.822, 12.928], [0.449, 9.769, 11.821], [4.106, 8.286, 15.758], [7.526, 6.839, 14.332], [7.851, 10.115, 13.306], [6.863, 8.861, 12.23], [5.9, 7.149, 15.3], [1.434, 4.468, 21.045], [0.339, 4.373, 18.606], [1.672, 1.768, 14.401], [2.682, 4.975, 16.226], [7.775, 0.594, 15.016], [1.47, 0.599, 15.923]]}, "structure_after_r2SCAN": {"cell_angstrom": [10.5, 10.5, 30.0], "elements": "O O O O O Si O Si O O O O Si O Si O Si O Si O O O O Si O Si Si Si O Si O O O Si O Si Si O Si Si O O Si O O Si O Si O O O O O O O Si Si O O O O Si O O O O O O Si O O Si O Hf O O O O Hf Hf O O Hf O O Hf O O Hf O Hf O O O O O Hf O Hf O O O O O O O Hf O O O Hf Hf Hf O O Hf O Hf Hf O O O Hf Hf Hf O O O O O O Hf Hf Hf O O Hf O O O O O O Hf Ta O O O O O O Ta O O Ta Sn O O O O O O O Sn Ta O O O O Ta Ta", "tags": "000101110101011001100000000101101110000000101101110011000101111110111101122221211211221121212222121122221221211221121212221111222112111211111212111111111111111111111111111", "positions_angstrom": [[1.98, 3.914, 8.061], [7.871, 2.614, 8.178], [5.545, 5.747, 6.683], [1.768, 7.236, 11.412], [4.013, 0.08, 6.102], [0.473, 4.999, 13.664], [0.225, 3.554, 14.364], [0.012, 0.704, 11.266], [9.98, 6.447, 5.301], [7.269, 6.135, 19.224], [4.756, 4.007, 8.45], [5.762, 2.642, 11.832], [0.583, 4.335, 8.79], [5.804, 8.828, 10.648], [1.867, 8.819, 11.786], [0.914, 9.46, 9.04], [7.845, 2.907, 6.564], [1.637, 4.84, 12.549], [2.059, -0.007, 9.606], [8.814, 4.104, 6.042], [8.344, 1.584, 5.728], [6.611, 7.559, 8.36], [1.002, 4.284, 5.647], [5.262, 9.753, 6.719], [1.362, 9.98, 6.526], [8.335, 0.04, 6.25], [10.143, 5.045, 6.141], [0.323, 1.969, 14.034], [5.351, 8.254, 6.095], [8.059, 5.904, 13.025], [10.314, 1.684, 12.532], [2.798, 0.661, 8.354], [7.175, 4.584, 12.742], [5.666, 1.888, 13.266], [0.777, 9.002, 15.462], [9.176, 7.733, 5.939], [5.084, 4.227, 6.881], [10.095, 8.07, 7.236], [2.203, 3.553, 6.473], [0.196, 9.522, 7.591], [6.27, 3.27, 6.313], [4.989, 9.603, 8.306], [8.063, 2.352, 17.714], [9.394, 0.018, 7.506], [9.212, 0.998, 10.279], [4.598, 5.229, 9.624], [2.123, 1.965, 6.168], [1.906, 5.633, 11.163], [7.11, 1.646, 13.914], [3.3, 5.054, 10.576], [6.756, 10.362, 6.59], [8.835, 9.25, 5.322], [5.436, 8.065, 13.693], [4.457, 6.86, 9.274], [10.26, 2.956, 8.963], [2.582, 0.539, 6.755], [6.294, 7.138, 6.812], [2.841, 9.538, 10.657], [7.734, 7.048, 6.131], [7.834, 7.002, 11.86], [8.058, 3.325, 10.605], [6.735, 3.856, 11.367], [4.343, 3.021, 17.4], [5.963, 10.091, 15.619], [1.339, 1.174, 10.447], [10.331, 5.324, 7.744], [5.931, 4.959, 10.5], [0.753, 5.166, 10.138], [8.826, 2.42, 9.5], [7.836, 1.492, 16.408], [3.7, 4.014, 6.064], [5.4, 8.241, 9.206], [8.298, 3.9, 17.525], [1.712, 6.689, 23.211], [5.209, 0.006, 24.739], [-0.039, 0.32, 22.912], [5.208, 2.814, 24.677], [0.113, 6.634, 19.504], [8.712, 1.439, 23.206], [1.927, 0.262, 19.091], [0.737, 9.94, 17.683], [1.709, 0.007, 24.734], [3.085, 4.569, 20.939], [8.317, 9.432, 20.863], [5.213, 8.067, 24.685], [5.213, 6.69, 23.215], [9.357, 6.584, 16.952], [2.608, 8.96, 13.218], [3.462, 9.355, 24.31], [1.432, 8.977, 20.028], [-0.037, 9.357, 24.308], [9.277, 8.698, 18.688], [3.461, 0.321, 22.919], [8.712, 5.254, 24.736], [5.207, 5.253, 24.738], [6.966, 8.098, 22.734], [4.128, 9.608, 14.293], [-0.039, 5.573, 22.916], [7.574, 0.577, 20.004], [3.776, 8.163, 18.597], [1.71, 5.253, 24.732], [3.461, 5.574, 22.916], [1.708, 2.814, 24.671], [6.961, 5.574, 22.923], [2.214, 6.451, 21.122], [3.455, 2.843, 22.721], [-0.041, 4.103, 24.301], [6.363, 9.408, 19.08], [-0.039, 8.094, 22.73], [8.65, 4.203, 20.345], [10.25, 2.855, 20.49], [3.458, 4.103, 24.302], [5.21, 1.439, 23.21], [8.702, 1.623, 21.202], [2.915, 5.204, 18.985], [6.963, 9.356, 24.314], [5.649, 1.2, 20.776], [1.71, 1.438, 23.203], [6.942, 7.886, 20.364], [1.715, 8.065, 24.68], [8.71, 2.815, 24.675], [-0.044, 2.844, 22.718], [2.101, 3.565, 17.979], [4.961, 9.216, 17.535], [9.165, 5.393, 18.551], [0.897, 6.203, 14.641], [6.96, 2.848, 22.724], [6.962, 0.324, 22.925], [8.713, 8.066, 24.688], [3.036, 2.652, 19.627], [4.795, 2.818, 14.342], [6.96, 4.104, 24.307], [6.844, 4.894, 20.811], [2.176, 7.122, 19.232], [8.578, 6.886, 21.158], [8.716, 0.008, 24.736], [10.052, 8.289, 20.527], [0.976, 1.22, 20.467], [5.557, 6.572, 21.103], [6.224, 7.675, 16.861], [1.455, 7.199, 17.277], [3.47, 8.097, 22.729], [4.122, 5.733, 14.747], [8.713, 6.693, 23.216], [10.013, 8.335, 16.962], [8.671, 9.266, 16.033], [3.221, -0.17, 15.976], [5.201, 3.858, 20.328], [5.981, 4.968, 16.131], [4.884, 0.48, 13.102], [1.686, 1.64, 17.421], [4.463, 3.978, 15.755], [9.017, 1.563, 18.78], [4.026, 0.421, 18.656], [4.841, 2.099, 19.295], [2.454, 6.642, 15.67], [6.627, 2.029, 18.541], [10.04, 0.991, 15.099], [9.597, 5.498, 13.013], [0.423, 9.665, 11.759], [4.026, 7.958, 15.787], [7.477, 6.532, 14.421], [7.887, 9.712, 13.355], [6.781, 8.561, 12.289], [5.814, 6.776, 15.33], [1.341, 3.924, 21.087], [0.264, 3.915, 18.646], [1.824, 1.43, 14.383], [2.604, 4.572, 16.275], [7.694, 0.155, 15.065], [1.337, 0.24, 15.924]]}, "run_times": ["melt and quench of 2 cells with the learned potential PET-MAD, 64 runs (171 atoms): 2,475 to 5,397 s each on 4 vCPUs (AMD EPYC, Intel Xeon).", "r²SCAN relaxation, 128 runs (171 atoms): 139 to 2,448 s each on 16 vCPUs (AMD EPYC, Intel Xeon).", "HSE06 single point, 4 runs (171 atoms): 484 to 1,053 s each on 16 vCPUs (AMD EPYC, Intel Xeon)."]}